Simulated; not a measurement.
{"formula": "FeAuZn6", "space_group": "P4/mmm", "property": "plasma frequency and Fermi velocity", "method": {"name": "r²SCAN", "program": "The DFT code and BoltzTraP2 26.3.1", "known_error": "In our tests on 28 metals, its plasma frequencies missed the measured ones by 13% in the median and were mostly too high, most of all in the magnets Fe and FeSn, at 1.7 and 2.6 times the measured."}, "notes": ["BoltzTraP2 interpolated the bands from 1530 irreducible k-points. The sums over the Fermi surface are at 300 K, without spin–orbit coupling. The plasma frequency is Drude's, unscreened. All electrons are taken to have one mean free path λ, which isn't calculated. Correlations that make electrons heavier are left out.", "These are the figures of the magnetic order that is given, and can change much with that order.", "The remaining notes are on the crystal's structure and ground state.", "r²SCAN puts the magnetic metals Cr, Fe and Co too low in energy beside many of their compounds, so one that has been made can seem unstable, most of all where that element is among its competing phases.", "r²SCAN can give a metal moments that are too large, or that the real one lacks, and can choose the wrong order."], "structure": {"cell": {"a": 3.874, "c": 7.466}, "sites": [["Fe", "1a", 0, 0, 0], ["Au", "1b", 0, 0, 0.5], ["Zn", "1c", 0.5, 0.5, 0], ["Zn", "1d", 0.5, 0.5, 0.5], ["Zn", "4i", 0, 0.5, 0.2385]], "relaxed_in": "r²SCAN", "starting_structure": "a guess, made by putting other elements into a known structure and scaling its cell"}, "values": {"plasma_frequency_eV": 4.87, "rms_fermi_velocity_1e5_m_per_s": 5.74, "resistivity_times_mean_free_path_1e-16_ohm_m2": 13.9, "lowest_plasma_frequency_eV": 3.1, "highest_plasma_frequency_eV": 5.55, "resistivity_times_mean_free_path_along_best_axis_1e-16_ohm_m2": 11.5, "resistivity_times_mean_free_path_along_worst_axis_1e-16_ohm_m2": 24.1}, "ground_state": {"method": "r²SCAN", "program": "dft", "energy_above_hull_meV_per_atom": 46, "magnetic_order": "antiferromagnetic"}, "notes_on_the_results": {"notes": ["The plasma frequency is 5.55 eV in the ab plane and 3.10 along c, with a root mean square of 4.87. On their own k-mesh, these sums have 0.39 states per eV and atom at the Fermi level.", "The resistivity times λ is 11.5 × 10⁻¹⁶ Ω m² in the ab plane and 24.1 along c, with a harmonic mean of 13.9."]}, "run_times": {"this_property": ["r²SCAN single point with band energies, 11 runs (16 atoms, 392 k-points, spin-polarised): from 24 s (bands at 45 k-points) to 98 s (bands at 598 k-points) on 16 vCPUs (AMD EPYC), summing to 12 min.", "BoltzTraP2, band interpolation and Boltzmann transport, 5 runs (16 atoms): from 11 s (14 bands, 45 irreducible k-points) to 42 s (16 bands, 1,530 irreducible k-points) on 4 vCPUs (AMD EPYC), summing to 1.7 min.", "Together these used 3.3 vCPU-hours."]}}